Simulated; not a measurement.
{"formula": "Zr2TcIr", "space_group": "Fm-3m", "property": "relaxed structure and formation energy", "method": {"name": "r²SCAN", "program": "dft", "known_error": "On alloys and other crystals with few anions or none in our tests, it missed measured formation enthalpies by 0.05 eV per atom and volumes by 1.5% on average. Its competing phases and elements may have used any of our builds. Put on one zero, their energies agreed within 0.13 meV per atom in nine of ten, but about one magnetic run in fifty ended in another state."}, "notes": ["A learned potential took the relaxation's first steps, and DFT finished it. No distortion of lower symmetry was looked for, except any that an order of spins or orbitals brings, so the crystal may be unstable against one.", "The values with spin–orbit coupling rest on a further run, with no atom moved. All the others leave it out.", "The hull is built from a list of measured and predicted phases of these elements, in the same method. Most of those were relaxed by a learned potential and then loosely by DFT, which in a few left the potential's cell as it was.", "In our tests the cohesive energies of 22 transition metals missed by 0.4 eV per atom on average, and a compound carries its elements' errors in proportion.", "The density takes Tc's mass number as 98.", "The states at the Fermi level are averaged over about 0.1 eV.", "The formation energy is relative to ω-Zr (lower in r²SCAN than its usual form), hcp Tc and fcc Ir.", "Our list of phases has no other structure of this formula, so none was compared.", "The relaxed crystal is itself among the listed phases, one from the Materials Project.", "Technetium has no stable isotope, so this crystal is radioactive."], "structure": {"cell": {"a": 6.556}, "sites": [["Zr", "8c", 0.25, 0.25, 0.25], ["Tc", "4a", 0, 0, 0], ["Ir", "4b", 0.5, 0.5, 0.5]], "relaxed_in": "r²SCAN", "before_relaxation": {"source": "a calculated one from the Materials Project", "space_group": "Fm-3m", "cell": {"a": 6.559}, "sites": [["Zr", "8c", 0.25, 0.25, 0.25], ["Tc", "4a", 0, 0, 0], ["Ir", "4b", 0.5, 0.5, 0.5]]}}, "values": {"formation_energy_eV_per_atom": -0.794, "energy_above_hull_meV_per_atom": 0, "cohesive_energy_eV_per_atom": 6.99, "band_gap_eV": 0.0, "states_at_fermi_level_per_eV_per_atom": 0.22, "unenhanced_sommerfeld_coefficient_mJ_per_K2_per_mol_of_atoms": 0.53, "density_g_per_cm3": 11.14, "volume_Å3_per_atom": 17.61, "magnetic_order": "none", "formation_energy_with_spin_orbit_eV_per_atom": -0.793, "band_gap_with_spin_orbit_eV": 0.0, "states_at_fermi_level_with_spin_orbit_per_eV_per_atom": 0.2, "dimensions_of_bonding": 3, "is_polar": false, "nearest_neighbours_Å": {"Zr–Ir": 2.84, "Zr–Tc": 2.84}, "neighbours": {"Zr": "4 Tc at 2.84 Å, 4 Ir at 2.84 Å and 6 Zr at 3.28 Å", "Tc": "8 Zr at 2.84 Å and 6 Ir at 3.28 Å", "Ir": "8 Zr at 2.84 Å and 6 Tc at 3.28 Å"}, "lowest_mixture_of_other_formulas": [{"formula": "Zr4Tc3Ir", "space_group": "Pmmm", "share_of_atoms": 0.667, "formation_energy_eV_per_atom": -0.607, "structure_is_from": "Alexandria"}, {"formula": "ZrIr", "space_group": "Cmcm", "share_of_atoms": 0.333, "formation_energy_eV_per_atom": -0.972, "structure_is_from": "the Materials Project"}], "energy_above_that_mixture_meV_per_atom": -65}, "notes_on_the_results": {"notes": ["No lower state came from starting with parallel spins.", "Its electrons could fill whole bands, but these overlap the next by at least 0.81 eV."]}, "run_times": {"relaxation_and_ground_state": ["The learned potential PET-MAD, first guess at the structure, which DFT may not use (4 atoms): 13 s on 4 vCPUs (AMD EPYC).", "r²SCAN single point, 4 runs (4 atoms): from 3 s (5×5×5 k-mesh, spin-polarised) to 4 s (432 k-points, spin-polarised, light settings) on 4 vCPUs (AMD EPYC), summing to 13 s.", "r²SCAN relaxation, 2 runs (4 atoms, 4 steps): 5 s (8×8×8 k-mesh) and 7 s (14×14×14 k-mesh) on 4 vCPUs (AMD EPYC).", "r²SCAN single point with band energies, 4 runs (4 atoms, 9×9×9 k-mesh): from 3 s (bands at 24 k-points) to 7 s (bands at 335 k-points) on 4 vCPUs (AMD EPYC), summing to 18 s.", "r²SCAN single point with density of states (4 atoms, 2,000 k-points): 4 s on 4 vCPUs (AMD EPYC).", "r²SCAN+SOC single point with density of states (4 atoms, 2,000 k-points): 6 s on 16 vCPUs (Intel Xeon).", "Together these used 5.6 vCPU-minutes."]}}